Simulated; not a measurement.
{"step": "Al(CH3)Cl2* → Al(CH3)Cl* + Cl*", "face": "Mo(110)", "about": "Part of a network of reactions for the thermal atomic layer deposition of Mo on itself. The slab was cut from the crystal at rev-vdW-DF2's lattice (a = 3.149 Å), and is 6.7 Å thick, with its lowest 50% of atoms held. In rev-vdW-DF2's tests of this slab with Cl, CO and an adatom, a finer k-mesh than the energies' moved an energy of adsorption by up to 0.03 eV (1.5%), a wider cell (where the site was the same) by 0.02 eV (0.8%), and more held layers by 0.02 eV (0.9%), where the percentages are of those energies' mean size. ", "method": "Plane-wave PAW DFT in our DFT code. rev-vdW-DF2 made the structures and vibrations, from starts that learned potentials proposed, and r²SCAN+rVV10, optB88-vdW and RPBE are single points on those structures. optB88-vdW is close kin to rev-vdW-DF2, so their agreement shows little, and RPBE has no dispersion, so it binds large fragments too weakly. A star marks what is adsorbed. Each fragment is alone in its cell on a clean face, where a film that grows is crowded and rough. Energies are electronic, with no zero-point energy unless they say so. The slab is Mo64, with its lowest 32 atoms held, in a cell of 1.12 nm² by 25 Å, with a dipole correction. Its k-mesh is 2×2 shifted for structures and 3×3 for energies, which are extrapolated from a Gaussian smearing of 0.2 eV. Each energy had a search for lower electronic states. rev-vdW-DF2's also tested for a magnet, and the other methods have spin only where it found one. Wavenumbers are with the slab held still, so by the reduced mass the stretch of a bond to one of its atoms is too low, by up to about half where that atom is much the lighter. Reactants and products are each at their lowest found, and apart, from runs that aren't among those timed here. Free molecules and solids were relaxed in rev-vdW-DF2 too, in cells and meshes of their own, and each method has one cutoff for them and the slab. Atoms count as bonded within 1.22 times the sum of their covalent radii plus 0.1 Å, and hollows of different stacking aren't told apart.", "search": "The learned potential PET-MAD began 18 scans and 40 guesses with the bonds half made, and refined the lowest, which it also tried at 24 other places. Another learned potential climbed from 32 copies of the lowest tops. DFT tried 3 of the lowest paths, and a lower one may exist. Moves between sites and conformers are taken to be faster than the step. One calculator jumped between all these structures, which is the likely cause of any warning on its trajectory's energy.", "known_errors": ["Against 15 barriers of small molecules on Ru, Rh, Ir and NiAl, derived from measurements (three are those of functionals that match molecular beams, one of them RPBE), the mean absolute error was 0.41 eV (46% of the mean size) in rev-vdW-DF2, 0.50 (55%) in r²SCAN+rVV10, 0.35 (39%) in optB88-vdW and 0.16 (18%) in RPBE. On average rev-vdW-DF2 put the 7 from the gas 0.56 eV (77%) too low, the 5 splittings on the surface 0.29 eV (31%) too low and the 3 recombinations 0.28 eV (22%) too high. In rev-vdW-DF2, 29 differences between them of over 0.2 eV (0.87 on average) were 58% off, and 86% had the right sign. So rev-vdW-DF2 missed our pass mark (0.2 eV and 25%, with differences under 50% off and 85% right in sign). RPBE met it. Trends between faces are barely tested. No measured case had a halogen, a precursor or a large ligand, or was on Mo or a silicide.", "In all 26 whole reactions that were checked against tabulated enthalpies (of metal halides, carbonyls and RuO₄), all four methods put the way from the gaseous precursor to the film too far uphill, by a mean 1.6 to 1.9 eV a molecule (47% to 57% of the mean size). Their spread doesn't show this error, and how it's shared among the steps is unknown.", "A random 162 steps were searched again on PET-MAD alone, about three times as hard and from another seed. In rev-vdW-DF2 its top was over 0.1 eV lower (about 14% of a typical barrier) in 24, and that much higher in 11. Only 10 of the lower ones were converged saddles that lead to the products, and those were at most 0.5 eV lower.", "As a test of the program alone, VASP made r²SCAN+rVV10 single points on the same structures for 1099 steps of smaller fragments without spin. Its barriers differed from our DFT code's by a mean 0.004 eV (0.6% of their mean size), and by at most 0.03."], "outcome": "On the lowest proposed path DFT found no saddle, and its start relaxed straight to the products. The top is no stationary point: DFT relaxed it with its reacting coordinates held where PET-MAD's path was highest, and with springs on any other bond within the adsorbate that was about to part.", "top_above_the_free_molecule_eV": {"r²SCAN+rVV10": -2.75, "optB88-vdW": -2.35, "RPBE": -1.16, "signs": "agree"}, "rates": {"about": "By transition-state theory, at kT/h over the highest in free energy of the top and the two sides, with no tunnelling, diffusion or count of equivalent paths. Where two fragments meet, a constant is per site, and is to be multiplied by both coverages. The adsorbate's atoms vibrate harmonically on a rigid slab, with imaginary modes and those under 50 cm⁻¹ raised to that, which understates the entropy of what is loosely bound.", "°C": [200, 300, 400], "backward": {"rev-vdW-DF2_zero_point_change_to_the_top_eV": 0.0, "rev-vdW-DF2_prefactor_over_the_top_at_300_°C_per_s": "1.2e+13", "log10_rate_constant_per_s": {"rev-vdW-DF2": [13.0, 13.1, 13.1], "r²SCAN+rVV10": [13.0, 13.1, 13.1], "optB88-vdW": [12.7, 12.8, 12.9], "RPBE": [11.1, 11.5, 11.7], "range": [1.9, 1.6, 1.4], "range_without_RPBE": [0.3, 0.3, 0.2]}}}, "in_rev-vdW-DF2": {"apart": {"Al(CH3)Cl*": "Al to 4 Mo; C to 1 Mo; H to 1 Mo", "Cl*": "Cl to 3 Mo"}, "along_the_path": {"top": {"eV_against_the_top_on_the_structures_mesh": 0.0, "parting_Al1–Cl7_Å": 3.01, "bonded": "Al to 4 Mo; Cl to 3 Mo (×2)"}, "after": {"eV_against_the_top_on_the_structures_mesh": -0.76, "parting_Al1–Cl7_Å": 3.43, "bonded": "Al to 4 Mo; Cl to 3 Mo (×2)"}}, "at_the_top": {"bonds_to_the_slab_Å": {"Al1–Mo(s)": [2.5, 3.02, 3.13, 3.21], "Cl6–Mo(s)": [2.57, 2.6, 2.68], "Cl7–Mo(s)": [2.53, 2.59, 2.73]}, "own_bonds_Å": {"Al1–C2": 1.96, "C2–H3": 1.1, "C2–H4": 1.1, "C2–H5": 1.1, "Al1–Cl6": 2.71}, "bader_charge_e": -0.57, "bader_charges_e": {"Al1": 1.42, "C2": -0.72, "H3": 0.01, "H4": 0.01, "H5": 0.02, "Cl6": -0.68, "Cl7": -0.63}, "work_function_eV": {"clean": 4.84, "with_it": 4.49}, "d_band_centre_of_the_bonded_atoms_when_clean_eV": -0.21, "largest_move_of_a_slab_atom_Å": 0.09, "wavenumbers_cm-1": "26 36 73 83 96 108 114 146 147 206 212 248 630 638 652 1166 1394 1395 2937 3014 3029", "structure_Å": "Al1 0.00 0.00 2.20; C2 -0.30 0.00 4.14; H3 0.66 -0.09 4.68; H4 -0.77 0.95 4.42; H5 -0.96 -0.82 4.46; Cl6 -0.02 -2.71 2.06; Cl7 -2.94 -0.62 1.99; Mo(s) -1.32 -1.70 0.08; Mo(s) -2.19 0.92 0.05; Mo(s) 1.49 -1.73 0.07; Mo(s) 0.57 0.92 -0.05; Mo(s) -0.33 -4.30 0.03; Mo(s) -4.05 -1.72 0.01"}}, "notes": ["Al(CH3)Cl2* has no energy, as it relaxed to Al(CH3)* + 2 Cl*.", "Past the top further bonds part, to give Al(CH3)* + 2 Cl*, so the path doesn't end at the equation's products, and any backward rate follows only from detailed balance.", "No barrier was sought between the gas and its adsorbed state."], "doubts": ["Some of these results are doubtful; see the notes after them."], "notes_on_the_results": {"doubts": ["Al(CH3)Cl* has a pose 0.72 eV lower in rev-vdW-DF2 that counts as broken, though its Al–Cl distance is only 3.02 Å, so its energy depends on where a bond is taken to end."]}, "run_times": ["a search for a fragment's poses with the learned potential PET-MAD (71 atoms): 333 s on 16 vCPUs (AMD EPYC).", "a search for a step's saddles with the learned potential PET-MAD (71 atoms): 798 s on 16 vCPUs (AMD EPYC).", "rev-vdW-DF2 search for a saddle and its ends in our DFT code, with the learned potential PET-MAD choosing the steps, 2 runs (71 atoms): 357 to 1,787 s each on 16 vCPUs (Intel Xeon).", "rev-vdW-DF2 relaxation of a slab in our DFT code (64 atoms): 29 s on 16 vCPUs (AMD EPYC).", "rev-vdW-DF2 single point on a slab in our DFT code, with a search for lower electronic states, 3 runs (64 to 71 atoms): 20 to 536 s each on 16 vCPUs (AMD EPYC, Intel Xeon).", "r²SCAN+rVV10 single point on a slab in our DFT code, with a search for lower electronic states, 2 runs (64 to 71 atoms): 166 to 356 s each on 16 vCPUs (AMD EPYC, Intel Xeon).", "optB88-vdW single point on a slab in our DFT code, with a search for lower electronic states, 2 runs (64 to 71 atoms): 41 to 159 s each on 16 vCPUs (AMD EPYC, Intel Xeon).", "RPBE single point on a slab in our DFT code, with a search for lower electronic states, 2 runs (64 to 71 atoms): 43 to 45 s each on 16 vCPUs (AMD EPYC).", "searches for saddles and their ends with a learned potential, and not DFT (71 atoms): 25 s on one shared H100.", "rev-vdW-DF2 force constants of an adsorbate by finite differences in our DFT code, 2 runs (71 atoms): 252 to 1,195 s each on 16 vCPUs (AMD EPYC, Intel Xeon)."]}